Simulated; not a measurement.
{"formula": "Cs2MnNp2S6", "space_group": "C2/m", "property": "altermagnetism and spin splitting", "method": {"name": "r²SCAN+rVV10", "program": "dft", "known_error": "Its classing of a given order agreed with a second analysis for all 137 antiferromagnets in our tests, so it is as sure as the calculated order and structure."}, "notes": ["These values belong to the calculated collinear order, which may well not be the real one, and another order would have others.", "The values leave out spin–orbit coupling.", "The remaining notes are on the crystal's structure and ground state.", "A partly filled 5f shell has several states in r²SCAN, and a calculation can end in one that is up to 0.1 eV per atom above the lowest, with another gap and another ranking of the magnetic orders.", "The moments on neptunium are the spins alone, without the orbital moment, which opposes the spin and is usually as large or larger. The real moments on neptunium, and their order, may be quite different, or they may vanish.", "r²SCAN puts the filled 5f levels of neptunium too high and the empty ones too low, so the real gap may be much wider than r²SCAN's.", "r²SCAN+rVV10 can choose the wrong magnetic order, or give one to a crystal that really has none."], "structure": {"cell": {"a": 6.829, "b": 11.789, "c": 8.464, "beta": 105.22}, "sites": [["Cs", "4g", 0, 0.1648, 0], ["Mn", "2c", 0, 0, 0.5], ["Np", "4h", 0, 0.3335, 0.5], ["S", "4i", 0.2698, 0, 0.325], ["S", "8j", 0.2231, 0.165, 0.6765]], "relaxed_in": "r²SCAN+rVV10", "starting_structure": "a calculated one from the Alexandria database"}, "values": {"is_altermagnet": false, "largest_spin_moment_within_a_sphere_μB": 4.4}, "ground_state": {"method": "r²SCAN+rVV10", "program": "dft", "energy_above_hull_meV_per_atom": 21, "magnetic_order": "antiferromagnetic"}, "notes_on_the_results": {"notes": ["In the calculated order, spins are opposed in 2/3 of the Mn–Np pairs at 3.94 Å and in 2/3 of the Np–Np pairs at 3.94 Å. The real crystal's pattern can be another.", "It isn't an altermagnet, since a translation takes one spin's atoms to the other's, which makes the two spins' bands the same at every k-point. None of the orders that were searched is one."]}}